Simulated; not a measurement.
{"formula": "HgInSeCl", "space_group": "P3m1", "property": "band gap", "method": {"name": "HSE06, without phonons or spin–orbit coupling, but for the values that name the coupling", "program": "dft", "known_error": "In our tests on 150 semiconductors to which it gave 1 to 4 eV, HSE06 missed the measured gap by 0.3 eV on average, and was up to about 1 eV too narrow in ionic ones."}, "notes": ["HSE06's band edges were sought on its k-mesh, at points where the ground state's bands lie at or near their edges, and where its own levels pointed to a narrower gap. So a place that symmetry doesn't fix is usually taken from those bands, and is only rough.", "The change that spin–orbit coupling makes to the gap is from HSE06 made self-consistent with it.", "Coordinates of k are in the reciprocal axes of the conventional cell."], "values": {"band_gap_eV": 1.34, "gap_type": "indirect", "valence_top_at": "near k = (0.33, 0.33, 0.5)", "conduction_bottom_at": "A", "least_direct_gap_eV": 2.46, "least_direct_gap_at": "A", "band_gap_with_spin_orbit_eV": 1.35, "least_direct_gap_with_spin_orbit_eV": 2.44}, "structure": {"cell": {"a": 4.017, "c": 9.036}, "sites": [["Hg", "1a", 0, 0, 0], ["In", "1b", "1/3", "2/3", 0.4486], ["Se", "1c", "2/3", "1/3", 0.3152], ["Cl", "1b", "1/3", "2/3", 0.707]], "relaxed_in": "r²SCAN+rVV10", "starting_structure": "a calculated one from the Alexandria database"}, "ground_state": {"method": "r²SCAN+rVV10", "program": "dft", "energy_above_hull_meV_per_atom": 139, "band_gap_eV": 1.11, "band_gap_with_spin_orbit_eV": 1.11, "magnetic_order": "none"}, "notes_on_the_results": {"notes": ["The remaining notes are on the crystal's structure and ground state.", "The crystal's relaxation began in space group Cm with 4 atoms in the primitive cell, and ended within 0.03 Å of the higher symmetry of space group P3m1."]}, "run_times": {"this_property": ["HSE06 single point with band energies, 2 runs (4 atoms, bands at 2 k-points): 12 s (30 k-points) and 53 s (144 k-points) on 16 vCPUs (Intel Xeon).", "HSE06+SOC single point with band energies (4 atoms, 30 k-points, bands at 2 k-points): 65 s on 16 vCPUs (Intel Xeon).", "Together these used 35 vCPU-minutes."]}}